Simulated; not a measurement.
{"formula": "MnRh2As", "space_group": "Immm", "property": "optical response and colour of a metal", "method": {"name": "r²SCAN", "program": "dft", "known_error": "In our tests on 21 metals, its reflectance near 633 nm missed the measured one by 4 percentage points in the median, but by 19 to 28 in copper, TiN and AuAl₂, and in an earlier test by 38 in VN."}, "notes": ["The spectrum is that of independent particles, without local fields or spin–orbit coupling. The free electrons' damping isn't calculated, but taken as 0.1 eV. The transitions between bands are smeared by 0.1 eV, and their lifetimes, which would smooth peaks and dips, are left out.", "A reflectance is a flat surface's at normal incidence, and the colour is that of its mirror reflection in daylight. They and ε are means over polarisations. The film is free-standing and has that mean ε, and the sunlight is AM1.5G. The sphere is far smaller than the wavelength, and a value for a range is a mean over photon energy.", "These are the figures of the magnetic order that is given, and can change much with that order. The plasma energy and colour can be far off if the moments are false.", "The lowest plasmon is taken as the first energy at which ε₁ rises through zero with an ε₂ under 2, or under 5 if that zero is sharp. The strongest peak of energy loss can lie far higher. Over 8 eV ε₁ often grazes zero, so the plasmon can be many eV wide, and another zero could have counted. Its energy hasn't been tested against measurement.", "The remaining notes are on the crystal's structure and ground state.", "r²SCAN can give a metal moments that are too large, or that the real one lacks, and can choose the wrong order."], "structure": {"cell": {"a": 3.825, "b": 4.206, "c": 7.025}, "sites": [["Mn", "2a", 0, 0, 0], ["Rh", "4j", 0.5, 0, 0.273], ["As", "2c", 0.5, 0.5, 0]], "relaxed_in": "r²SCAN", "starting_structure": "a calculated one from the Alexandria database"}, "values": {"unscreened_plasma_energy_of_free_electrons_eV": 4.77, "least_unscreened_plasma_energy_over_polarisations_eV": 3.66, "polarisation_of_plasmon_and_onset": "along c", "lowest_plasmon_eV": 20.02, "interband_onset_eV": null, "reflectance_percent": {"450 nm": 51, "550 nm": 50, "633 nm": 51, "650 nm": 50}, "permittivity_at_633_nm": {"ε1": 6.4, "ε2": 20}, "interband_ε2": {"0.5 eV": 24, "0.75 eV": 27, "1 eV": 29, "1.25 eV": 22, "1.5 eV": 20, "2 eV": 20, "3 eV": 16, "5 eV": 8.5}, "colour_CIELAB": {"L*": 76, "a*": 1, "b*": 0, "C*": 2}, "sunlight_absorbed_by_an_opaque_piece_percent": 46, "daylight_through_a_10_nm_film_percent": 23, "width_of_hyperbolic_range_eV": 0.0, "absorption_of_a_small_sphere_in_water_um2_per_um3": {"400 to 700 nm": 12, "700 to 1350 nm": 5.3}, "mean_interband_ε2_from_800_to_2500_nm": 24}, "ground_state": {"method": "r²SCAN", "program": "dft", "energy_above_hull_meV_per_atom": 105, "magnetic_order": "ferromagnetic"}, "notes_on_the_results": {"notes": ["The free electrons' plasma energy is 4.77 eV (4.1 along a, 3.7 along b and 6.1 along c). The plasmon is given for light polarised along c, where the crystal conducts best. That polarisation's ε₁ first rises through zero at 2.45 eV, but with an ε₂ of 16 that is too damped to count as a plasmon. The lowest zero that is sharp, or has little loss, is the plasmon at 20.02 eV.", "Up to 8 eV, the mean ε₂ of the transitions between bands has a local peak of 30 at 0.9 eV. For light polarised along c, the ε₂ of the transitions between bands is already over 1 at 0.3 eV, the lowest energy that is looked at, so no onset is given. A clear window, in which it stays under 1 just above the plasmon, is looked for only where the plasmon lies under 5 eV.", "At 633 nm, by axis, ε is 13 + 19i along a, 7.7 + 19i along b and −1.8 + 20i along c. Depending on the polarisation, it reflects 48% along a, 49% along b and 56% along c, a contrast of 8 points.", "The absorption of a small sphere of it in water has no strong, clear peak between 0.5 and 5 eV, but rises to 56 μm² per μm³ by 5 eV. The sphere's plasmon needs ε₁ near −3.5 and a small ε₂.", "From 0.63 eV to 2.45 eV, ε₁ is negative for one polarisation and positive for another, and that is the widest of several such stretches. But to count as hyperbolic it has to be larger in size than ε₂ in both, and no such range is 0.05 eV wide. Within that stretch it comes nearest at 1.35 eV, where ε is 7.9 + 21i along a, 8.1 + 19i along b and −10 + 24i along c."]}, "run_times": {"this_property": ["r²SCAN single point with independent-particle optics (4 atoms, 3,888 k-points, 972-point k-mesh for the optics, 70 bands, k·p interpolation between the k-points, spin-polarised): 87 s on 16 vCPUs (Intel Xeon)."]}}